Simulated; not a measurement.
{"formula": "C20H8Cl2N4O4", "space_group": "P2_1/c", "property": "relaxed structure and formation energy", "method": {"name": "r²SCAN+rVV10", "program": "dft", "known_error": "On molecular and organic crystals with hydrogen in our tests, none with a Hubbard U, it put 14 formation energies 0.1 eV per atom below their measured enthalpies, and made volumes 5% too small, on average. Its competing phases and elements may have used any of our builds. Put on one zero, their energies agreed within 0.13 meV per atom in nine of ten, but about one magnetic run in fifty ended in another state."}, "notes": ["The hull is built from a list of measured and predicted phases of these elements, in the same method. Most of those were relaxed by a learned potential and then loosely by DFT, which in a few left the potential's cell as it was.", "The formation energy leaves out zero-point energy, which matters with so much hydrogen.", "The cohesive energy is relative to free atoms, and not to free molecules.", "An organic compound can lie far above the hull and still keep, since its bonds change only over high barriers.", "The groups are judged by their atoms' distances, and leave out bonds to metals.", "A label such as C1 counts that element's sites, in the structure's order.", "The formation energy is relative to graphite, H₂ molecules, O₂ molecules, N₂ molecules and Cl₂ molecules.", "Our list of phases has no other structure of this formula, so none was compared.", "In a crystal of molecules, the gap in r²SCAN+rVV10 was typically 35 to 45% narrower than by G₀W₀ in our tests."], "structure": {"cell": {"a": 7.938, "b": 7.52, "c": 13.46, "beta": 93.8}, "sites": [["C", "4e", 0.0268, 0.2235, 0.1413], ["C", "4e", 0.0738, 0.0984, 0.6317], ["C", "4e", 0.1377, 0.1087, 0.1947], ["C", "4e", 0.1617, 0.0221, 0.9249], ["C", "4e", 0.2285, 0.0496, 0.6779], ["C", "4e", 0.2729, 0.7352, 0.9268], ["C", "4e", 0.2903, 0.1747, 0.2344], ["C", "4e", 0.3391, 0.0305, 0.9648], ["C", "4e", 0.4057, 0.6408, 0.4663], ["C", "4e", 0.4304, 0.1784, 0.9981], ["H", "4e", -0.0061, 0.0011, 0.5931], ["H", "4e", 0.1071, 0.5292, 0.7048], ["H", "4e", 0.3795, 0.087, 0.2744], ["H", "4e", 0.3789, 0.188, 0.4948], ["O", "4e", 0.0616, 0.1427, 0.9165], ["O", "4e", 0.2822, 0.576, 0.9177], ["N", "4e", 0.1285, 0.6593, 0.4007], ["N", "4e", 0.3371, 0.1552, 0.7272], ["Cl", "4e", 0.289, 0.6731, 0.1731]], "relaxed_in": "r²SCAN+rVV10", "before_relaxation": {"source": "a measured one from the Crystallography Open Database", "space_group": "P2_1/c", "cell": {"a": 7.887, "b": 7.529, "c": 14.351, "beta": 93.16}, "sites": [["C", "4e", 0.0231, 0.2165, 0.1402], ["C", "4e", 0.0729, 0.1072, 0.6368], ["C", "4e", 0.1355, 0.0996, 0.1865], ["C", "4e", 0.1565, 0.0245, 0.9233], ["C", "4e", 0.2267, 0.0537, 0.6766], ["C", "4e", 0.2668, 0.7419, 0.924], ["C", "4e", 0.2902, 0.1526, 0.2273], ["C", "4e", 0.3346, 0.0341, 0.9651], ["C", "4e", 0.4001, 0.6364, 0.4653], ["C", "4e", 0.4372, 0.1706, 0.9998], ["H", "4e", 0.0009, 0.0253, 0.6063], ["H", "4e", 0.1041, 0.5194, 0.6901], ["H", "4e", 0.3616, 0.0698, 0.2572], ["H", "4e", 0.3949, 0.214, 0.5002], ["O", "4e", 0.0651, 0.1526, 0.9141], ["O", "4e", 0.2848, 0.5812, 0.9161], ["N", "4e", 0.1282, 0.6517, 0.4006], ["N", "4e", 0.3327, 0.1737, 0.7211], ["Cl", "4e", 0.2972, 0.6643, 0.1726]]}}, "values": {"formation_energy_eV_per_atom": -0.163, "energy_above_hull_meV_per_atom": 281, "cohesive_energy_eV_per_atom": 5.59, "band_gap_eV": 2.42, "gap_is_direct": true, "least_direct_gap_eV": 2.42, "density_g_per_cm3": 1.82, "volume_Å3_per_atom": 10.55, "magnetic_order": "none", "covalent_groups_of_non_metals_per_formula_unit": {"C20H8Cl2N4O4": 1}, "dimensions_of_bonding": 0, "is_polar": false, "nearest_neighbours_Å": {"C–H": 1.08, "C–O": 1.21, "C–N": 1.32, "C–C": 1.38, "C–Cl": 1.74}, "neighbours": {"C1": "2 C at 1.40 Å and 1 N at 1.41 Å", "C2, C3 and C10": "1 H at 1.08 Å and 2 C at 1.38 to 1.40 Å (C–C–C 114 to 119°)", "C4 and C6": "1 O at 1.21 Å, 1 N at 1.42 Å and 1 C at 1.48 Å", "C5": "1 N at 1.32 Å, 1 C at 1.39 Å (N–C–C 127°) and 1 Cl at 1.74 Å", "C7": "1 H at 1.08 Å, 1 N at 1.34 Å and 1 C at 1.38 Å (N–C–C 124°)", "C8 and C9": "3 C at 1.39 to 1.48 Å", "H1, H2, H3 and H4": "1 C at 1.08 Å", "O1 and O2": "1 C at 1.21 Å", "N1": "3 C (1 at 1.41 and 2 at 1.42 Å)", "N2": "2 C at 1.32 and 1.34 Å (116° apart)", "Cl": "1 C at 1.74 Å"}, "lowest_mixture_of_other_formulas": [{"formula": "C", "share_of_atoms": 0.474}, {"formula": "NH4Cl", "space_group": "P-43m", "share_of_atoms": 0.316, "formation_energy_eV_per_atom": -0.706, "structure_is_from": "the Materials Project"}, {"formula": "CO2", "space_group": "Pa-3", "share_of_atoms": 0.158, "formation_energy_eV_per_atom": -1.384, "structure_is_from": "the Materials Project"}, {"formula": "N2", "space_group": "P4_2/mnm", "share_of_atoms": 0.053, "formation_energy_eV_per_atom": -0.047, "structure_is_from": "the Materials Project"}], "energy_above_that_mixture_meV_per_atom": 281}, "measured": ["Measured at 293 K: a = 7.887 Å, b = 7.529 Å, c = 14.351 Å and β = 93.16° (Neels et al., Crystal Growth & Design, 2008; COD 4503047). The relaxed volume is 5.8% smaller. In the measured cell, the relaxed fractional coordinates put every atom but H within 0.20 Å of its measured place, and every H within 0.31 Å. A measured place of H is often rough, above all where it was found with X-rays, which hardly see H and put it too near the atom that it is bonded to. One C atom's nearest N in the measured crystal lies at 1.38 Å, and in the relaxed one those two lie 1.42 Å apart. Either the calculation or the measurement may be at fault, since published coordinates are often much less sure than the cell."], "notes_on_the_results": {"notes": ["DFT reaches this structure both by itself and after a learned potential has taken the relaxation's first steps. No distortion of lower symmetry was looked for, except any that an order of spins or orbitals brings, so the crystal may be unstable against one.", "Its volume ends 6% smaller and its cell's c ends 6% shorter than in the measured structure from which it began. The calculation leaves out thermal and zero-point expansion.", "The strongest bonds, judged by their lengths, form separate C₂₀H₈O₄N₄Cl₂ groups, and the shortest contact between those is H–O at 2.35 Å. Between atoms other than H it is O–N at 2.97 Å.", "No moments survive from a start with parallel spins.", "The band gap is direct, at Γ. The valence bands are as high at a point near k = (0.5, 0.08, 0), to within 0.01 eV. Here k is in the reciprocal axes of the conventional cell."]}, "run_times": {"relaxation_and_ground_state": ["The learned potential PET-MAD, first guess at the structure, which DFT may not use (76 atoms): 45 s on 4 vCPUs (AMD EPYC).", "r²SCAN+rVV10 single point, 2 runs (76 atoms, 12 k-points, spin-polarised): 14 to 19 s each on 16 vCPUs (Intel Xeon).", "r²SCAN+rVV10 relaxation, 5 runs (76 atoms): from 9 s (8 k-points, 2 steps) to 67 s (60 k-points, 2 steps) on 16 vCPUs (Intel Xeon), summing to 3.0 min.", "r²SCAN+rVV10 single point with band energies, 2 runs (76 atoms, 12 k-points): 16 s (bands at 10 k-points) and 24 s (bands at 26 k-points) on 16 vCPUs (Intel Xeon).", "Together these used 70 vCPU-minutes."]}}